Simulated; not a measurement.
{"formula": "Ti6C3ON2", "space_group": "C2/m", "property": "plasma frequency and Fermi velocity", "method": {"name": "r²SCAN", "program": "The DFT code and BoltzTraP2 26.3.1", "known_error": "In our tests on 28 metals, its plasma frequencies missed the measured ones by 13% in the median and were mostly too high, most of all in the magnets Fe and FeSn, at 1.7 and 2.6 times the measured."}, "notes": ["BoltzTraP2 interpolated the bands from 10112 irreducible k-points. The sums over the Fermi surface are at 300 K, without spin–orbit coupling. The plasma frequency is Drude's, unscreened. All electrons are taken to have one mean free path λ, which isn't calculated. Correlations that make electrons heavier are left out."], "structure": {"cell": {"a": 13.251, "b": 3.021, "c": 6.079, "beta": 103.71}, "sites": [["Ti", "4i", 0.1671, 0, 0.0835], ["Ti", "4i", 0.1717, 0, 0.5846], ["Ti", "4i", 0.4987, 0, 0.7642], ["C", "2a", 0, 0, 0], ["C", "4i", 0.3337, 0, 0.6657], ["O", "2c", 0, 0, 0.5], ["N", "4i", 0.3345, 0, 0.1702]], "relaxed_in": "r²SCAN", "starting_structure": "a calculated one from the Alexandria database"}, "values": {"plasma_frequency_eV": 4.61, "rms_fermi_velocity_1e5_m_per_s": 5.01, "resistivity_times_mean_free_path_1e-16_ohm_m2": 12.4, "lowest_plasma_frequency_eV": 4.01, "highest_plasma_frequency_eV": 5.37, "resistivity_times_mean_free_path_along_best_axis_1e-16_ohm_m2": 9.6, "resistivity_times_mean_free_path_along_worst_axis_1e-16_ohm_m2": 15.8}, "ground_state": {"method": "r²SCAN", "program": "dft", "energy_above_hull_meV_per_atom": 4, "magnetic_order": "none"}, "notes_on_the_results": {"notes": ["The plasma frequency is 5.37 eV along b, 4.33 at 16° from the normal to the bc plane and 4.01 at 16° from c, with a root mean square of 4.61. On their own k-mesh, these sums have 0.32 states per eV and atom at the Fermi level.", "The resistivity times λ is 9.60 × 10⁻¹⁶ Ω m² along b, 13.3 at 16° from the normal to the bc plane and 15.8 at 16° from c, with a harmonic mean of 12.4."]}, "run_times": {"this_property": ["r²SCAN single point with band energies, 15 runs (12 atoms, 450 k-points): from 8 s (bands at 168 k-points) to 29 s (bands at 1,171 k-points) on 16 vCPUs (AMD EPYC), summing to 4.9 min.", "BoltzTraP2, band interpolation and Boltzmann transport, 3 runs (12 atoms, 5 bands): from 6 s (168 irreducible k-points) to 11 s (1,171 irreducible k-points) on 4 vCPUs (AMD EPYC), summing to 25 s.", "BoltzTraP2, band interpolation and Boltzmann transport, 2 runs (12 atoms, 5 bands): 34 s (3,554 irreducible k-points) and 4.7 min (10,112 irreducible k-points) on 32 vCPUs (AMD EPYC).", "Together these used 4.1 vCPU-hours."]}}